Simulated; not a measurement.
{"formula": "BaS", "space_group": "Fm-3m", "property": "point defect", "of": {"defect": "interstitial H"}, "method": {"name": "HSE06 supercell at one k-point, with the atoms held where r²SCAN+rVV10 left them after a search in PBEsol, and corrected for its size", "program": "VASP 6.6.1, with our DFT code for the band gap and the permittivities, and pydefect 0.10.1 for the correction", "known_error": "Hydrogen's levels were 0.09 eV from measured ones on average in eight semiconductors, though in wide gaps it came out deep where a shallow state is also seen."}, "notes": ["Charges from +1 to −1 were calculated, in a supercell of 54 atoms whose images lie 13.6 Å apart. There, at one mean-value k-point, away from Γ, VASP relaxed nine defect structures with PBEsol, and then, with r²SCAN+rVV10, the best at each charge that the defect held. A relaxation stops, often at its first step in the second functional, once it is predicted to gain under 4 meV more in the first or 8 meV in the second, and that gain is counted. One that runs out of steps may have up to 50 meV left. The size correction (after Kumagai and Oba) uses a static permittivity of 12.7.", "Only the nearest neighbours are listed, so longer bonds may be left out.", "The remaining notes are on the crystal's structure and ground state.", "The gap in r²SCAN+rVV10 is typically 20 to 30% too narrow, by our tests."], "caution": "Some of these results are doubtful; see the notes after them.", "structure": {"cell": {"a": 6.392}, "sites": [["Ba", "4a", 0, 0, 0], ["S", "4b", 0.5, 0.5, 0.5]], "relaxed_in": "r²SCAN+rVV10", "starting_structure": "a measured one from the Crystallography Open Database"}, "values": {"host_band_gap_eV": 3.12, "stable_charges": [1, -1], "transition_levels": [{"charges": "+1/-1", "above_valence_band_eV": 2.16, "below_conduction_band_eV": 0.96}]}, "ground_state": {"method": "r²SCAN+rVV10", "program": "our DFT code", "energy_above_hull_meV_per_atom": 0, "magnetic_order": "none"}, "notes_on_the_results": {"notes": ["VASP then ran HSE06 on four of the defect's structures and on the perfect cell, with the atoms held. Those are the states that were stable in r²SCAN or might become so, and the hybrid hasn't tested any other charge. The valence-band top is the perfect cell's highest level, moved by r²SCAN's step from its k-point to the true top, and the gap of 3.1 eV is HSE06's by our DFT code.", "As the Fermi level rises through the gap, the defect's charge goes from +1 to −1. (+1/−1) lies 2.16 eV above the valence-band top and 0.96 eV below the conduction-band bottom. It takes more than one electron at once (negative U), and there the charge 0 lies 0.65 eV higher.", "Counting from the valence-band top, the study from r²SCAN+rVV10's energies, in the same gap, has (+1/−1) at 2.08 eV.", "At a charge of +1, it has 1 S at 1.36 Å. At a charge of −1, it has 4 Ba at 2.59 Å and 4 S at 2.97 Å.", "HSE06 often makes so wide a gap too narrow, by a few tenths of an eV or, in the widest, by over 2 eV, so levels may lie further from one edge or both than is given, and one just inside the true gap may be missed."]}, "run_times": {"this_property": ["Our DFT code, r²SCAN single point, 2 runs (2 atoms): 4 s (5×5×5 k-mesh) and 4 s (8×8×8 k-mesh) on 4 vCPUs (AMD EPYC).", "Our DFT code, r²SCAN single point with band energies, 3 runs (2 atoms, 5×5×5 k-mesh): from 3 s (bands at 6 k-points) to 5 s (bands at 47 k-points) on 4 vCPUs (AMD EPYC), summing to 12 s.", "Our DFT code, HSE06 single point with band energies (2 atoms, 5×5×5 k-mesh, bands at 2 k-points): 10 s on 16 vCPUs (Intel Xeon).", "Our DFT code, r²SCAN single point with band energies (2 atoms, 7×7×7 k-mesh, bands at 4 k-points): 4 s on 4 vCPUs (Intel Xeon).", "Our DFT code, r²SCAN DFPT Γ-point phonons, permittivity and Born charges with their ground state (2 atoms, 6×6×6 k-mesh, further k-points of its own for the field's response): 11 s on 4 vCPUs (Intel Xeon).", "pydefect, finite-size charge corrections, 15 runs: 1 to 2 s each on 4 vCPUs (AMD EPYC), summing to 29 s.", "Its runs, timed or not, include those on the perfect crystal, and the semilocal search for the defect's structures."]}}